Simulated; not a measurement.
{"formula": "K3Er3NpS8", "space_group": "R-3m", "property": "band gap", "method": {"name": "HSE06, without phonons or spin–orbit coupling", "program": "Our DFT code (and our DFT code for the ground state's spin–orbit coupling)", "known_error": "We have no test on such magnets, and in our tests on four magnetic dioxides of actinides HSE06 missed the measured gap by 0.3 eV on average."}, "notes": ["Whether the gap is direct is judged in the zone of the magnetic cell, which is twice as large as the crystal's primitive cell and folds its bands.", "Real 4f levels can lie within the gap, and absorb light below it.", "Spin–orbit coupling, which is left out, splits a partly filled f shell, and may change this gap markedly.", "The remaining notes are on the crystal's structure and ground state.", "Er is calculated as trivalent, with its 4f electrons held in the core, so their moment and levels are left out. Its PAW file is pslibrary's, regenerated with an added f projector that was set by agreement with VASP.", "A partly filled 5f shell has several states in r²SCAN, and a calculation can end in one that is up to 0.1 eV per atom above the lowest, with another gap and another ranking of the magnetic orders.", "The ground state's moments on neptunium are the spins alone, without the orbital moments that spin–orbit coupling brings. The real moments on neptunium, and their order, may be quite different, or they may vanish.", "r²SCAN puts the filled 5f levels of neptunium too high and the empty ones too low, so the real gap may be much wider than r²SCAN's.", "r²SCAN+rVV10 can choose the wrong magnetic order, or give one to a crystal that really has none."], "caution": "Some of these results are doubtful; see the notes after them.", "structure": {"cell": {"a": 7.929, "c": 22.033}, "sites": [["K", "9d", 0.5, 0, 0.5], ["Er", "9e", 0.5, 0, 0], ["Np", "3a", 0, 0, 0], ["S", "6c", 0, 0, 0.2665], ["S", "18h", 0.1659, 0.8341, 0.0662]], "relaxed_in": "r²SCAN+rVV10", "starting_structure": "a calculated one from the Alexandria database"}, "values": {"band_gap_eV": 2.98, "gap_type": "indirect", "least_direct_gap_eV": 3.13, "band_gap_with_spin_orbit_eV": null}, "ground_state": {"method": "r²SCAN+rVV10", "program": "Our DFT code, and our DFT code for spin–orbit coupling", "energy_above_hull_meV_per_atom": 11, "band_gap_eV": 1.51, "band_gap_with_spin_orbit_eV": 1.34, "magnetic_order_without_4f_moments": "antiferromagnetic"}, "notes_on_the_results": {"notes": ["HSE06's state is the lower of two that were found with the d or f orbitals filled differently, by 4 meV per atom.", "HSE06 with spin–orbit coupling isn't set up here for magnets. The change that the coupling makes in r²SCAN+rVV10 would leave a gap of 2.80 eV, but what it does to this partly filled shell there needn't hold in HSE06.", "The remaining notes are on the crystal's structure and ground state.", "The earlier builds can't add it with PAW files that hold 4f electrons in the core. The runs started from the ground state's moments, but not from its filling of the f orbitals, and may have ended in another. The two runs' gaps are 1.42 eV with the coupling and 1.59 eV without it, and the gap that is given adds that change to the ground state's own. The run with the coupling was started afresh, and also from the state without it. The starts ended within 0.1 meV per atom of each other, and the first is given."]}, "run_times": {"this_property": ["Our DFT code, HSE06 single point with band energies, 2 runs (30 atoms, 15 k-points, bands at 6 k-points, spin-polarised): 23 to 27 min each on 32 vCPUs (Intel Xeon).", "Our DFT code, PBEsol+U single point, 2 runs (30 atoms, 4 k-points, spin-polarised): 45 to 84 s each on 4 vCPUs (Intel Xeon).", "Our DFT code, PBEsol+U search for the lowest filling of the orbitals (30 atoms, 4 k-points, spin-polarised, light settings): 3.2 min on 4 vCPUs (Intel Xeon).", "Together these used 27 vCPU-hours."]}}